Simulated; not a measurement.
{"formula": "CaCoRuO6", "space_group": "P312", "property": "band gap", "method": {"name": "HSE06, without phonons or spin–orbit coupling", "program": "dft", "known_error": "In our one test on a magnet of a 4d or 5d metal HSE06's gap was about 2 eV wider than the measured one, and in 44 magnetic insulators of 3d metals it missed by 0.7 eV on average."}, "notes": ["Whether the gap is direct is judged in the zone of the magnetic cell, which is twice as large as the crystal's primitive cell and folds its bands.", "If this gap lies between the filled and the empty d levels of Co, HSE06 may overstate it, since in pyrite it sets such levels over 1 eV farther apart than GW does (Zhang and Jiang, 2021, Front. Chem. 9, 747972).", "An atomic sphere holds only a third to three quarters of a 4d or 5d ion's spin.", "The remaining notes are on the crystal's structure and ground state.", "r²SCAN+U can choose the wrong magnetic order, or give one to a crystal that really has none."], "caution": "Some of these results are doubtful; see the notes after them.", "structure": {"cell": {"a": 4.986, "c": 4.964}, "sites": [["Ca", "1a", 0, 0, 0], ["Co", "1d", "1/3", "2/3", 0.5], ["Ru", "1f", "2/3", "1/3", 0.5], ["O", "6l", 0.003, 0.3816, 0.7089]], "relaxed_in": "r²SCAN+U (U = 2.3 eV on Co)", "starting_structure": "a calculated one from the Alexandria database"}, "values": {"band_gap_eV": 1.12, "gap_type": "indirect", "least_direct_gap_eV": 1.27, "sizes_of_the_largest_moments_within_atomic_spheres_μB": {"Ru": 0.54}}, "ground_state": {"method": "r²SCAN+U", "program": "dft", "energy_above_hull_meV_per_atom": 72, "band_gap_eV": 0.25, "magnetic_order": "antiferromagnetic"}, "notes_on_the_results": {"notes": ["HSE06 can hold up moments and open a false gap in a compound of a 4d or 5d metal that is really a metal, as many ruthenates and molybdates are.", "The remaining notes are on the crystal's structure and ground state.", "The ground state leaves out spin–orbit coupling, which is strong on Ru, and can change or remove the moments, and with them the order and any gap."]}, "run_times": {"this_property": ["HSE06 single point with band energies, 4 runs (18 atoms, 36 k-points, spin-polarised): from 91 s (bands at 5 k-points) to 2.3 min (bands at 9 k-points) on 16 vCPUs (AMD EPYC), summing to 7.3 min."]}}